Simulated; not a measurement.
{"series": "addition to dangling bonds, as the site's atoms change (reaction: SiH₂(g) → SiH₂*; crystal: Si; face: (001)-2×1; cover of the other sites: none; site: neighbouring atoms of two dimers in one row)", "what_changes": "the site's atoms", "about": "These values are gathered from the members' own records, and the series may have further members that aren't given here. A pair of members is compared in the methods that have both. The methods disagree on it if two put it in opposite orders, each by more than any stated margin, and it's otherwise too close to tell if one is within that margin. Signs are counted likewise. A percentage is null where the mean size is within the margin. Agreement between methods doesn't show that they're right.", "quantities": [{"quantity": "the reaction energy, in eV", "methods_and_checks": ["Plane-wave PAW DFT on slabs in the DFT code, with no zero-point terms. A learned potential proposed the structures, r²SCAN+rVV10 converged them, and any other method is a single point on those. This sort of step missed our check against measurements. Against the measured activation energy of acetylene's sticking on Si(001), with zero-point terms added and the lowest of our mechanisms, r²SCAN+rVV10 was 0.50 eV too low (311% of its size). On the same structures the error was 0.48 eV (302%) in HSE06-D3(BJ), 0.41 eV (255%) in rev-vdW-DF2, 0.01 eV (6%) in RPBE. An apparent activation energy of sticking is only a rough measure of the saddle's energy from the gas. RPBE has no dispersion term, so can put a state that dispersion binds, as it does a large adsorbed molecule, far too high. The methods' agreement is therefore also counted without it."], "members": [{"member": "at neighbouring atoms of two dimers in one row (bare Ge and bare Ge)", "note": "Its own record lists a doubt.", "r²SCAN+rVV10": -3.26, "HSE06-D3(BJ)": -3.2, "rev-vdW-DF2": -2.63, "RPBE": -2.25}, {"member": "at neighbouring atoms of two dimers in one row (bare Si and bare Si)", "note": "Its own record lists a doubt.", "r²SCAN+rVV10": -3.68, "HSE06-D3(BJ)": -3.61, "rev-vdW-DF2": -3.11, "RPBE": -2.77}], "agreement": {"margin": 0.03, "all methods but RPBE": {"on_each_member's_sign": {"agree": 2, "disagree": 0}, "on_each_pair's_order": {"agree": 1, "disagree": 0}}, "all methods": {"on_each_member's_sign": {"agree": 2, "disagree": 0}, "on_each_pair's_order": {"agree": 1, "disagree": 0}}, "HSE06-D3(BJ) against r²SCAN+rVV10": {"on_each_member's_sign": {"agree": 2, "disagree": 0}, "on_each_pair's_order": {"agree": 1, "disagree": 0}, "mean_difference": 0.065, "mean_absolute_difference_as_percent_of_the_mean_size": 1.9, "mean_absolute_difference_in_changes_between_members_as_percent_of_their_mean_size": 2.4}, "rev-vdW-DF2 against r²SCAN+rVV10": {"on_each_member's_sign": {"agree": 2, "disagree": 0}, "on_each_pair's_order": {"agree": 1, "disagree": 0}, "mean_difference": 0.6, "mean_absolute_difference_as_percent_of_the_mean_size": 17.3, "mean_absolute_difference_in_changes_between_members_as_percent_of_their_mean_size": 14.3}, "RPBE against r²SCAN+rVV10": {"on_each_member's_sign": {"agree": 2, "disagree": 0}, "on_each_pair's_order": {"agree": 1, "disagree": 0}, "mean_difference": 0.96, "mean_absolute_difference_as_percent_of_the_mean_size": 27.7, "mean_absolute_difference_in_changes_between_members_as_percent_of_their_mean_size": 23.8}}}]}